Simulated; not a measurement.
{"formula": "PbBr2", "space_group": "Pnma", "property": "relaxed structure and ground state", "method": {"name": "vdW-DF2", "program": "VASP 6.6.1", "in_general": "The crystal is relaxed with density functional theory in VASP, a plane-wave PAW code, using vdW-DF2, a nonlocal van der Waals functional, with spin. DFT starts from a learned potential's guess (PET-MAD or PET-OMat) where that lies near the starting structure, and from the starting structure too where the guess goes far. A few collinear magnetic orders are tried wherever a moment survives, and the relaxation keeps the starting symmetry unless such an order lowers it. All this is at 0 K, for perfectly ordered crystals, without zero-point energy, spin–orbit coupling or a Hubbard U. VASP gives the energies, forces and stresses, and our own optimiser moves the atoms and the cell, with the stress corrected for the finite cutoff.", "caveats": ["Spin–orbit coupling, which is left out, may narrow this gap. In our tests on 186 insulators with lead, pooled over methods from PBE and r²SCAN to hybrids and G₀W₀, it took 0.3 eV off the gap in the median, and up to 1.4."]}, "structure": {"cell": {"a": 8.369, "b": 4.905, "c": 10.125}, "sites": [["Pb", "4c", 0.2332, 0.25, 0.0787], ["Br", "4c", 0.0102, 0.25, 0.8412], ["Br", "4c", 0.1407, 0.25, 0.4138]], "relaxed_in": "vdW-DF2", "starting_structure": "a measured one from the Crystallography Open Database", "before_relaxation": {"space_group": "Pnma", "cell": {"a": 8.068, "b": 4.767, "c": 9.466}, "sites": [["Pb", "4c", 0.235, 0.25, 0.087], ["Br", "4c", 0.02, 0.25, 0.83], ["Br", "4c", 0.14, 0.25, 0.43]]}}, "values": {"volume_Å3_per_atom": 34.63, "density_g_per_cm3": 5.87, "formation_energy_eV_per_atom": -1.01, "band_gap_eV": 2.83, "least_direct_gap_eV": 2.96, "magnetic_order": "none"}, "measured": ["Measured at an unlisted temperature: a = 8.068 Å, b = 4.767 Å and c = 9.466 Å (Wyckoff, Crystal Structures, volume 1, 1963; COD 9009196). The relaxed volume is 14.2% larger. In the measured cell, the relaxed fractional coordinates put every atom within 0.16 Å of its measured place."], "notes_on_the_results": {"notes": ["Relaxed PbBr₂: space group Pnma, 12 atoms in the primitive cell, 34.63 Å³ per atom, 5.87 g/cm³", "Neighbours: Pb has 7 Br at 3.04 to 3.48 Å. Br1 has 3 Pb (1 at 3.04 and 2 at 3.29 Å). Br2 has 4 Pb (2 at 3.15, 1 at 3.41 and 1 at 3.48 Å).", "Formation energy: −1.010 eV per atom, from fcc Pb (space group Fm-3m) and solid Br₂ (space group Cmce).", "Magnetism: no moments survive from a start with parallel spins.", "Band gap (vdW-DF2): 2.83 eV, indirect, from a point near k = (0, 0.33, 0) to the zone-boundary point k = (0.5, 0, 0.5). The least direct gap is 2.96 eV, at a point near k = (0.39, 0, 0.38). Spin–orbit coupling, which is left out, may narrow this gap. In our tests on 186 insulators with lead, pooled over methods from PBE and r²SCAN to hybrids and G₀W₀, it took 0.3 eV off the gap in the median, and up to 1.4. Here k is in the reciprocal axes of the conventional cell."]}, "run_times": {"this_calculation": ["VASP, vdW-DF2 single point (12 atoms, 12 k-points, spin-polarised, light settings): 48 s on 16 vCPUs (Intel Xeon).", "The learned potential PET-OMat, finite-difference Hessian to precondition DFT's relaxation, 2 runs (12 atoms): 9 to 10 s each on 4 vCPUs (AMD EPYC).", "VASP, vdW-DF2 relaxation, 2 runs (12 atoms): 2.7 min (54 k-points, 3 steps) and 3.8 min (12 k-points, 6 steps) on 16 vCPUs.", "VASP, vdW-DF2 single point with band energies (12 atoms, 24 k-points, bands at 161 k-points): 4.7 min on 16 vCPUs (AMD EPYC).", "Together these used 3.2 vCPU-hours."]}}